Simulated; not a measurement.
{"fragment": "Ru(cyclo[C(C(CH3)2)CHCHC(CH3)CHCH])(chd)", "formula": "RuC16H21", "abbreviations": {"chd": "1,3-cyclohexadiene, C6H8"}, "face": "Ru(0001)", "about": "Part of a network of reactions for the thermal atomic layer deposition of Ru on itself. The slab was cut from the crystal at rev-vdW-DF2's lattice (a = 2.711, c = 4.276 Å), and is 6.4 Å thick, with its lowest 50% of atoms held. In rev-vdW-DF2's tests of this slab with Cl, CO and an adatom, a finer k-mesh than the energies' moved an energy of adsorption by up to 0.01 eV (0.5%), a wider cell (where the site was the same) by 0.01 eV (0.6%), and more held layers by 0.07 eV (3.3%), where the percentages are of those energies' mean size.", "method": "Plane-wave PAW DFT. rev-vdW-DF2 made the structures and vibrations, from starts that learned potentials proposed, and r²SCAN+rVV10, optB88-vdW and RPBE are single points on those structures. optB88-vdW is close kin to rev-vdW-DF2, so their agreement shows little, and RPBE has no dispersion, so it binds large fragments too weakly. A star marks what is adsorbed. Each fragment is alone in its cell on a clean face, where a film that grows is crowded and rough. Energies are electronic, with no zero-point energy unless they say so. The slab is Ru100, with its lowest 50 atoms held, in a cell of 1.59 nm² by 25 Å, with a dipole correction. Its k-mesh is 2×2 shifted for structures and 3×3 shifted for energies, which are extrapolated from a Gaussian smearing of 0.2 eV. Each energy had a search for lower electronic states. rev-vdW-DF2's also tested for a magnet, and the other methods have spin only where it found one. Free molecules and solids were relaxed in rev-vdW-DF2 too, in cells and meshes of their own, and each method has one cutoff for them and the slab. Atoms count as bonded within 1.22 times the sum of their covalent radii plus 0.1 Å, and hollows of different stacking aren't told apart. Wavenumbers are with the slab held still, so by the reduced mass the stretch of a bond to one of its atoms is too low, by up to about half where that atom is much the lighter.", "search": "The learned potential PET-MAD relaxed 112 starts, which were made by docking it at random sites. It then tried 96 changes to the lowest. Another learned potential relaxed 144 more starts. DFT relaxed 6 of the proposed structures. Its state came from none of those searches' starts, but from a second search or a saddle's descent.", "known_errors": ["Against 9 binding energies of H, O and small molecules on Ru, Rh and Ir, derived from measurements, the mean absolute error was 0.33 eV (29% of the mean size) in rev-vdW-DF2, 0.49 (43%) in r²SCAN+rVV10, 0.33 (29%) in optB88-vdW and 0.29 (25%) in RPBE. In rev-vdW-DF2, all of them were too strong. RPBE's error is mostly that of NH₃ and two alkanes, which it binds too weakly or not at all. In rev-vdW-DF2, 7 differences between them of over 0.2 eV (0.61 on average) were 25% off, and 100% had the right sign. So rev-vdW-DF2 missed our pass mark (0.2 eV and 25%, with differences under 50% off and 85% right in sign). Trends between faces are barely tested. No measured case had a halogen, a precursor or a large ligand, or was on Mo or a compound.", "In all 26 whole reactions that were checked against tabulated enthalpies (of metal halides, carbonyls and RuO₄), all four methods put the way from the gaseous precursor to the film too far uphill, by a mean 1.6 to 1.9 eV a molecule (47% to 57% of the mean size). Their spread doesn't show this error, and how it's shared among the steps is unknown.", "A random 75 early fragments were searched again, about three times as hard and from another seed. In rev-vdW-DF2 that found a state over 0.1 eV lower (3% of a mean formation energy) in 6 of them, by at most 0.8 eV. The larger ones among them had had about 50 to 65 starts on PET-MAD, where later ones have 112."], "first_starts_that_became_something_else_on_PET-MAD": {"Ru([CH3][C]([CH3])[C]1[CH][CH]2[CH][CH][C]12[CH3])(chd)*": 4, "RuH(cyclo[C(C(CH3)2)CHCHC(CH3)CHCH])(cyclo[CCHCH2CH2CHCH])*": 3, "Ru([CH3][C]([CH3])[C]1[CH][CH]2[CH][C]([CH3])[CH]12)(chd)*": 2, "Ru(cyclo[C(C(CH3)2)CHCHC(CH3)CHCH])(cyclo[CCHCH2CH2CHCH])* + H*": 2, "others": 5}, "formation_energy_eV": {"reaction": "Ru(solid) + 16 CH4(g) → Ru(cyclo[C(C(CH3)2)CHCHC(CH3)CHCH])(chd)* + 21.5 H2(g)", "rev-vdW-DF2": 12.14, "r²SCAN+rVV10": 13.44, "optB88-vdW": 12.32, "RPBE": 18.62, "range": "6.48 eV, 46% of their mean size (1.30 eV without RPBE)", "signs": "agree"}, "in_rev-vdW-DF2": {"bonded": "Ru to 4 Ru; C to 1 Ru (×8); C to 2 Ru; H to 1 Ru", "bonds_to_the_slab_Å": {"Ru1–Ru(s)": [2.35, 2.42, 2.9, 2.96], "C6–Ru(s)": [2.24], "C7–Ru(s)": [2.45], "C9–Ru(s)": [2.14], "C11–Ru(s)": [2.54], "C12–Ru(s)": [2.22], "C21–Ru(s)": [2.21], "C25–Ru(s)": [2.23], "C27–Ru(s)": [2.32, 2.51], "H28–Ru(s)": [1.93], "C29–Ru(s)": [2.2]}, "own_bonds_Å": {"C2–C6": 1.51, "C6–C7": 1.44, "C7–C9": 1.45, "C9–C11": 1.46, "C11–C12": 1.46, "C12–C13": 1.52, "C12–C17": 1.52, "C11–C21": 1.45, "Ru1–C23": 2.1, "C6–C23": 1.48, "C21–C23": 1.45, "C23–H24": 1.16, "C25–C27": 1.44, "C27–H28": 1.15, "C27–C29": 1.45, "C29–C31": 1.53, "C31–C34": 1.54, "Ru1–C37": 2.08, "C25–C37": 1.47, "C34–C37": 1.53}, "bader_charge_e": -0.84, "bader_charges_e": {"Ru1": 0.27, "C2": 0.03, "C6": -0.07, "C7": -0.12, "C9": -0.13, "C11": -0.07, "C12": -0.09, "C13": 0.02, "C17": 0.0, "C21": -0.12, "C23": -0.16, "C25": -0.11, "C27": -0.18, "C29": -0.12, "C31": 0.04, "C34": 0.04, "C37": -0.15}, "work_function_eV": {"clean": 5.29, "with_it": 3.96}, "d_band_centre_of_the_bonded_atoms_when_clean_eV": -1.46, "largest_move_of_a_slab_atom_Å": 0.2, "wavenumbers_cm-1": "65 73 76 83 115 137 147 159 176 181 187 196 202 208 231 242 248 271 286 296 329 350 369 374 382 410 423 440 452 484 507 516 525 566 577 624 660 693 740 743 775 782 817 821 849 860 864 869 892 895 915 932 948 965 971 985 1007 1013 1022 1027 1039 1066 1085 1086 1118 1141 1156 1165 1176 1227 1241 1258 1264 1277 1296 1298 1308 1337 1337 1344 1350 1352 1363 1372 1386 1411 1411 1415 1420 1424 1430 1445 1448 2384 2399 2663 2864 2867 2868 2881 2881 2918 2943 2944 2951 2959 2961 2971 2971 2972 2989 2991 3055 3072", "poses_and_their_eV_above_it_on_the_structures_mesh": [["Ru to 4 Ru; C to 1 Ru (×8); C to 2 Ru; H to 1 Ru", 0.0], ["Ru to 3 Ru; C to 1 Ru (×7)", 0.27], ["Ru to 4 Ru; C to 1 Ru (×6); C to 3 Ru; H to 1 Ru", 0.41], ["Ru to 3 Ru; C to 1 Ru (×7); H to 1 Ru", 0.59], ["Ru to 4 Ru; C to 1 Ru (×4); C to 2 Ru (×2); H to 1 Ru (×2)", 0.74]], "structure_Å": "Ru1 0.00 0.00 1.85; C2 0.27 -3.54 3.07; H3 0.46 -4.60 2.85; H4 0.08 -3.45 4.16; H5 1.18 -2.98 2.83; C6 -0.92 -3.02 2.29; C7 -2.06 -3.89 2.13; H8 -1.91 -4.95 2.40; C9 -3.44 -3.43 2.13; H10 -4.17 -4.12 2.54; C11 -3.73 -2.01 2.15; C12 -5.09 -1.47 2.27; C13 -5.27 -0.17 3.04; H14 -5.09 -0.33 4.12; H15 -6.31 0.18 2.92; H16 -4.63 0.65 2.69; C17 -6.15 -2.47 2.68; H18 -6.17 -3.43 2.10; H19 -7.16 -2.03 2.62; H20 -5.99 -2.81 3.73; C21 -2.60 -1.11 2.24; H22 -2.81 -0.12 2.65; C23 -1.24 -1.58 2.45; H24 -0.74 -1.10 3.38; C25 2.31 1.64 2.29; H26 3.34 1.28 2.41; C27 2.16 3.03 1.92; H28 3.15 3.62 1.93; C29 0.98 3.80 2.23; H30 1.19 4.87 2.41; C31 -0.07 3.20 3.17; H32 -0.44 3.99 3.84; H33 -0.94 2.84 2.60; C34 0.50 2.03 3.99; H35 1.19 2.43 4.76; H36 -0.32 1.54 4.54; C37 1.28 1.02 3.14; H38 1.70 0.20 3.74; Ru(s) 1.96 1.24 0.12; Ru(s) -2.14 -1.04 0.09; Ru(s) 0.75 -1.22 -0.01; Ru(s) -0.81 1.38 0.04; Ru(s) -0.78 -3.43 0.10; Ru(s) -3.50 -3.47 -0.01; Ru(s) -4.90 -1.12 0.08; Ru(s) 0.59 3.64 0.07; Ru(s) 3.32 3.63 0.00"}, "doubts": ["Some of these results are doubtful; see the notes after them."], "notes_on_the_results": {"doubts": ["It has a ring that lies on the slab, and holds its Ru by only one carbon, so it's well on the way to splitting.", "In DFT 1 of its 6 starts didn't stay whole, and the lowest of those became Ru(chd)* + cyclo[C(C(CH3)2)CHCHC(CH3)CHCH]*, so this minimum may be a high and short-lived one, whose energy is no guide to how strongly the face binds it."]}, "run_times": ["a search for a fragment's poses with the learned potential PET-MAD (138 atoms): 1,579 s on 16 vCPUs (AMD EPYC).", "relaxations with a learned potential, and not DFT (138 atoms): 46 s on one shared H100.", "rev-vdW-DF2 relaxation of a slab, 7 runs (100 to 138 atoms): 82 to 1,209 s each on 16 vCPUs (AMD EPYC, AMD EPYC 9755).", "rev-vdW-DF2 single point on a slab, with a search for lower electronic states, 3 runs (100 to 138 atoms): 47 to 1,922 s each on 16 vCPUs (AMD EPYC, AMD EPYC 9755).", "r²SCAN+rVV10 single point on a slab, with a search for lower electronic states, 2 runs (100 to 138 atoms): 266 to 867 s each on 16 vCPUs (AMD EPYC, AMD EPYC 9755).", "optB88-vdW single point on a slab, with a search for lower electronic states, 2 runs (100 to 138 atoms): 78 to 365 s each on 16 vCPUs (AMD EPYC, Intel Xeon Platinum 8375C).", "RPBE single point on a slab, with a search for lower electronic states, 2 runs (100 to 138 atoms): 54 to 230 s each on 16 vCPUs (AMD EPYC, AMD EPYC 9755).", "rev-vdW-DF2 force constants of an adsorbate by finite differences in the DFT code, 7 runs (138 atoms): 1,976 to 4,100 s each on 16 vCPUs (AMD EPYC 9755, Intel Xeon 6975P-C)."]}